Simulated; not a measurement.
{"formula": "La8PdAl2", "space_group": "C2/m", "property": "electric field gradients and quadrupole couplings", "method": {"name": "r²SCAN", "program": "our DFT code", "known_error": "In our tests on 74 crystals, 83 quadrupole couplings of various elements lay typically 10% from the measured ones, and within 25% four times in five, though small ones can be far off."}, "notes": ["The gradients are for atoms at rest. Vzz is the tensor's principal value of largest size. A coupling is the size of eQVzz/h, for the isotope's tabulated quadrupole moment Q (Stone, IAEA, INDC(NDS)-0833, 2021). A site's number counts its element's sites in the structure's order.", "The gradient at Pd is what is left of large parts that cancel. In our repeats of gradients over 0.3 × 10²¹ V/m² that passed our other checks, our DFT code's and VASP's sizes differed by over a quarter at 3 of 36 sites of Pd and 12 of 55 of Pt."], "caution": "Some of these results are doubtful; see the notes after them.", "values": {"sites": {"La1": {"Vzz_1e21_V_per_m2": -2.16, "asymmetry": 0.8, "isotope": "139La", "quadrupole_coupling_size_MHz": 10.8, "highest_NQR_line_MHz": 2.15}, "La2": {"Vzz_1e21_V_per_m2": 10.2, "asymmetry": 0.88, "isotope": "139La", "quadrupole_coupling_size_MHz": 50.8, "highest_NQR_line_MHz": 9.98}, "La3": {"Vzz_1e21_V_per_m2": -3.1, "asymmetry": 0.72, "isotope": "139La", "quadrupole_coupling_size_MHz": 15.4, "highest_NQR_line_MHz": 3.13}, "La4": {"Vzz_1e21_V_per_m2": 7.52, "asymmetry": 0.98, "isotope": "139La", "quadrupole_coupling_size_MHz": 37.5, "highest_NQR_line_MHz": 7.2}, "Pd": {"Vzz_1e21_V_per_m2": -3.71, "asymmetry": 0.5, "isotope": "105Pd", "quadrupole_coupling_size_MHz": 59.2, "highest_NQR_line_MHz": 17.0}, "Al": {"Vzz_1e21_V_per_m2": -1.24, "asymmetry": 0.55, "Vzz_axis": "along b", "isotope": "27Al", "quadrupole_coupling_size_MHz": 4.39, "highest_NQR_line_MHz": 1.25}}}, "structure": {"cell": {"a": 19.207, "b": 5.331, "c": 6.935, "beta": 106.01}, "sites": [["La", "4i", 0.0928, 0, 0.439], ["La", "4i", 0.1561, 0, 0.9496], ["La", "4i", 0.2883, 0, 0.7329], ["La", "4i", 0.4859, 0, 0.2151], ["Pd", "2a", 0, 0, 0], ["Al", "4i", 0.3202, 0, 0.289]], "relaxed_in": "r²SCAN", "starting_structure": "a calculated one from the Alexandria database"}, "ground_state": {"method": "r²SCAN", "program": "our DFT code", "energy_above_hull_meV_per_atom": 30, "magnetic_order": "none"}, "notes_on_the_results": {"notes": ["By Löwdin's projections, Al's p orbital along the axis of Vzz holds 0.77 electrons, and the two across it 0.77 each on average. These counts move charge from anions to cations, so they compare only between sites with like neighbours, and to about 0.03 electron. In our tests an imbalance of under 0.2 electron followed the gradient poorly.", "At La1, La2, La3, La4 and Pd, a coarser mesh of k-points may change the gradient by up to a quarter, or by 0.04 × 10²¹ V/m² where it is small.", "Where the asymmetry is near 1, Vzz's sign and axis say little."]}, "run_times": {"this_property": ["Our DFT code, r²SCAN single point with electric field gradients, 2 runs (11 atoms): 13 s (280 k-points) and 22 s (576 k-points) on 16 vCPUs (AMD EPYC).", "Our DFT code, r²SCAN single point (11 atoms, 280 k-points): 22 s on 16 vCPUs (AMD EPYC).", "Together these used 15 vCPU-minutes."]}}